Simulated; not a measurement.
{"film": "amorphous InGaZnO₄", "defect": "one H in an oxygen vacancy", "series": "Single H atoms in oxygen vacancies in amorphous InGaZnO₄, from site to site", "method": "Plane-wave PAW DFT in our DFT code, at the one k-point (¼, ¼, ¼) and at the film's own fixed lattice. r²SCAN found the structures, with the middle of a smooth cutoff at 330 eV in the searches and then at 540 eV. HSE06, DD-PBE0 and HISS are single points at those structures, at 510 eV. DD-PBE0 has 1/ε∞ = 0.276 of exact exchange, by the film's calculated ε∞, and HISS is a double range-separated hybrid. An even number of electrons was relaxed without spin, and then tested for a lower magnetic state in r²SCAN, but in the hybrids only at saddles with a narrow gap. \"HSE06, relaxed\" is no single point, but has each structure converged again in HSE06. At each charge DFT relaxed starting structures about the site, and for a full shell that stayed there a learned potential proposed more. The lowest form at the site was taken, which needn't be the lowest in the cell. Where hops were searched, it then settled, step by step, into any lower minimum that it reaches with its electrons kept, either over less than 0.2 eV or, if that minimum is no hop away, by a way no higher than its lowest hop. Values are for the settled form unless they say otherwise. Only forms with the H on metal were searched, and a hydroxyl beside trapped electrons may lie lower. Further electrons count as the defect's if a metal within 4.2 Å of the H has a good share of them, so their trap may be a new bond beside it. Some starts at −1 moved metals or an O by 1 to 3 Å to make room for one, and how fast such a form arises is unknown. The learned potential followed up only the first round of those starts, and only where that gave a new or lower form. A formation energy has the Fermi level at the conduction edge, counts O from ½O₂ and H from ½H₂ at rest, and has Kumagai and Oba's correction for a charge's images. A level (q/q′) is the Fermi level at which those charges tie. Levels are counted from the same method's conduction edge in the perfect cell, with its atoms at rest, so a negative one is in the gap and a positive one in the band. That edge is at Γ, from a 2×2×2 mesh. Electrons that spread over more than a quarter of the atoms are the band's, and give no value. Atoms' shares and charges, lengths and harmonic wavenumbers are r²SCAN's. A free energy adds the ideal gas and three modes for each atom that comes or goes, and no other change in the film's vibrations or edges. To see whether the glass itself had relaxed, each full shell's form was undone, with any missing O put back in the best of up to 25 holes. A form one hop away wasn't, and may include such a gain. It's the end of one of the lowest few hops, and others may end lower. In, Ga and Zn count as bonded to O within 2.65, 2.35 and 2.5 Å, and to H within 2.45, 2.2 and 2.25. A bond to O is broken or made if it passes that by 0.15 Å on both sides. Coordinates are in Å from the O, the vacant site, the H or the middle of two H.", "film's_making": "The film is modelled by 8 cubic, periodic and stoichiometric cells of 168 atoms, with no surface and no hydrogen of their own. A learned potential cooled each from a melt, at 10 K/ps from 1,900 to 700 K, at no pressure. r²SCAN relaxed the cells to zero pressure, though a cube keeps a shear stress of about 1 GPa, and aged them: it put a vacancy (neutral, and +2) or a proton at each O, or a hydride beside each metal atom, relaxed, undid that and relaxed again, and kept any form that was over 0.04 eV lower with no O–O or metal–metal bond. A wider search can still find lower ones. A sputtered or ALD film isn't made so, and its structure may differ.", "known_errors": "At 34 sites r²SCAN's search was repeated with twice the effort and another seed. Of their 60 forms, 49 kept their energy within 0.05 eV. Seven came out lower, by up to 0.4 eV (about 30% of r²SCAN's gap), and four higher, by up to 0.75. Forms in five compositions were relaxed again in cells eight times as large, in r²SCAN at the lower cutoff and with no new search. Some bare vacancies then gave their electrons to the band, and fell by 0.4 to 1.5 eV (30% of r²SCAN's gap or more), so the small cell can hold forms that a film wouldn't. They were all three neutral ones whose filled level lay within 0.3 eV of the conduction edge, three of 13 from there to 0.7, and seven of nine at +1 within 0.6, but none of 13 deeper forms. With electrons kept at the defect, 39 levels moved by 0.05 eV (root mean square; 4% of that gap), and 81 formation energies by 0.06, but 20 others, in which more than five atoms move over 0.5 Å, by 0.18 (15%). At the same structures, 16 r²SCAN levels differed in VASP by 0.04 eV, and 40 formation energies by 0.07 (root mean squares; 3 and 5% of the gap). From each method's conduction edge, 29 levels lay on average 0.57 eV higher in r²SCAN than in the RPA with G₀W₀'s edge, and 0.40 higher in HSE06 (19 and 14% of G₀W₀'s gap). DD-PBE0's and HISS's differed from the RPA's by 2 and 5% of it (root mean squares), though their gaps are 17% wider. Those tests were made before starts that rearrange the film were added at −1. With about twice the starts, that form's energy then stayed within 0.05 eV at 11 of 16 sites, fell at two, by up to 0.7 eV (about half of r²SCAN's gap), and rose at three, by up to 0.5. In cells eight times as large, 20 forms with two electrons trapped beside one H were relaxed again too. Five of the nine whose filled level lay over r²SCAN's conduction edge or within 0.3 eV of it gave them to the band, but none of 11 deeper ones. With their electrons kept, their levels moved by 0.05 eV (root mean square; 3% of r²SCAN's gap). ", "lab_check": "We found no measured thermodynamic level or formation energy of this defect in an amorphous film, so those and their trends with composition are unchecked. In crystalline ZnO, r²SCAN makes H on an O site a shallow donor, as is observed. Five of hydrogen's harmonic wavenumbers in crystalline ZnO and In₂O₃ were 5.3% from measured ones in r²SCAN (root mean square, with the stretches' anharmonicity taken out), which just misses our bar of 5%. This defect's two were 8% low and 5% high. HSE06's gap of amorphous InGaZnO₄ is 21% under measured ones, and DD-PBE0's and HISS's are 8 to 9% over.", "cell": {"atoms": "In24 Ga24 Zn24 O96", "side_Å": 12.92, "film's_density_g/cm³": 5.84}, "site": "cell 3, site 110 (In2Zn), an O that was chosen at random, apart from its cell's others", "that_O_in_the_perfect_film": {"its_metals_(and_how_many_O_each_has)": "Zn at 1.96 Å (4 O), In at 2.03 Å (5 O), In at 2.08 Å (5 O)", "Bader_charge_e": -1.25, "electron's_potential_energy_over_the_mean_at_O_eV": 0.21, "atoms_within_3.5_Å_xyz": "O 0.00 0.00 0.00; Zn 1.16 1.38 -0.76; In -0.83 -1.47 -1.12; In -0.83 -0.33 1.88; O -1.24 -2.43 0.86; O -0.27 2.35 -1.80; O 1.23 2.69 0.63; O -0.13 -0.74 -3.07; O -0.18 1.47 2.94; O 2.35 0.05 2.34; O -1.87 2.63 0.94; Ga -0.21 2.88 1.75; O -2.85 0.11 2.00"}, "cell's_gap_eV": {"r²SCAN": 1.26, "HSE06": 2.38, "DD-PBE0": 3.33, "HISS": 3.27, "HSE06, relaxed": 2.4}, "calculated_static_permittivity_in_the_correction": 13.1, "charges": [{"charge": "+1", "starting_structures": "28", "hydrogen_is": "H on metal", "hydrogen": [{"nearest_O_Å": 2.646, "its_metals": "In at 1.84 Å (4 O), In at 2.00 Å (4 O)", "Bader_charge_e": -0.4}], "from_the_chosen_site_Å": 0.28, "film's_change": {"furthest_move": "O by 1.00 Å", "move_over_0.5_Å": "3 O and 1 Zn", "bonds_broken": "2 In–O and 1 Zn–O", "bonds_made": "1 In–O, 1 Ga–O and 1 Zn–O"}, "atoms_within_3.5_Å_xyz": "H 0.00 0.00 0.00; In -0.56 -1.31 -1.15; In -0.66 -0.27 1.87; O -0.99 -2.32 0.82; O -0.15 2.09 -1.76; Zn 1.62 2.06 -1.11; O 0.13 1.50 2.74; O 0.15 -0.63 -3.12; O -1.61 2.68 0.80; O 1.50 2.84 0.56; O -2.66 0.20 1.94; O 2.62 0.07 2.19; Ga -0.01 3.01 1.68", "H's_wavenumbers_cm⁻¹": [1368, 1003, 469], "formation_energy_eV": {"r²SCAN": 3.15, "HSE06": 3.2, "DD-PBE0": 3.61, "HISS": 3.78, "HSE06, relaxed": 3.22}, "of_which_the_images'_correction_in_r²SCAN_eV": 0.11, "a_lower_form_one_hop_away": {"hop": "from H on metal to a hydroxyl", "barrier_in_r²SCAN_eV": 1.31, "formation_energy_eV": {"r²SCAN": 1.79, "HSE06": 1.56, "DD-PBE0": 1.97, "HISS": 2.06, "HSE06, relaxed": 1.61}}, "to_add_for_a_free_energy_eV": {"for its H, against 0.05 bar of H₂": {"100 °C": 0.29}, "note": "Those two gases can't be in equilibrium together. In H₂, water sets a far lower potential for O, which wasn't calculated."}}, {"charge": "0", "starting_structures": "12, of which 5 gave electrons to the conduction band", "hydrogen_is": "H on metal", "hydrogen": [{"nearest_O_Å": 2.938, "its_metals": "In at 1.81 Å (4 O), In at 1.98 Å (3 O)", "Bader_charge_e": -0.38}], "trapped_electrons": {"of_the_highest_filled_level": "In with 3 O has 24% (and gains 0.50 e), Zn with 3 O has 9% (and gains 0.15 e)", "closest_of_those_metals": "In–Zn at 2.99 Å, against 3.50 in the perfect film"}, "from_the_chosen_site_Å": 0.63, "film's_change": {"furthest_move": "In by 1.65 Å", "move_over_0.5_Å": "4 In, 6 O and 1 Zn", "bonds_broken": "7 In–O and 3 Zn–O", "bonds_made": "3 In–O, 1 Ga–O and 2 Zn–O"}, "trapped_electrons'_Kohn–Sham_level_eV": {"r²SCAN": 0.06, "HSE06": -0.45, "DD-PBE0": -1.28, "HISS": -0.92, "HSE06, relaxed": -0.46}, "formation_energy_eV": {"r²SCAN": 4.01, "HSE06": 3.8, "DD-PBE0": 3.85, "HISS": 4.1, "HSE06, relaxed": 3.81}}, {"charge": "−1", "starting_structures": "107, of which 41 gave electrons to the conduction band, 6 went to another place or bonding and 1 trapped their charge elsewhere in the film", "hydrogen_is": "H on metal", "hydrogen": [{"nearest_O_Å": 2.692, "its_metals": "Zn at 1.63 Å (3 O), In at 2.01 Å (3 O)", "Bader_charge_e": -0.43}], "trapped_electrons": {"of_the_highest_filled_level": "In with 4 O has 18% (and gains 0.61 e), In with 3 O has 15% (and gains 0.60 e)", "closest_of_those_metals": "In–In at 2.84 Å, against 3.21 in the perfect film"}, "from_the_chosen_site_Å": 1.76, "film's_change": {"furthest_move": "O by 1.00 Å", "move_over_0.5_Å": "5 O, 2 In and 1 Zn", "bonds_broken": "5 In–O and 2 Zn–O", "bonds_made": "2 In–O, 1 Ga–O and 2 Zn–O"}, "atoms_within_3.5_Å_xyz": "H 0.00 0.00 0.00; Zn -0.08 1.63 0.08; In -1.89 -0.69 -0.03; O 1.35 2.01 -1.18; O -1.59 -0.48 -2.24; O -1.96 1.97 -0.60; O 0.87 -2.64 0.61; O 0.94 0.34 3.13; O -0.24 2.97 1.43; O -1.71 -2.87 -0.30; Zn -0.02 -0.98 -3.30", "H's_wavenumbers_cm⁻¹": [1458, 994, 591], "trapped_electrons'_Kohn–Sham_level_eV": {"r²SCAN": -0.32, "HSE06": -0.99, "DD-PBE0": -1.85, "HISS": -1.54, "HSE06, relaxed": -1.0}, "formation_energy_eV": {"r²SCAN": 4.24, "HSE06": 3.83, "DD-PBE0": 3.48, "HISS": 3.86, "HSE06, relaxed": 3.82}, "of_which_the_images'_correction_in_r²SCAN_eV": 0.09, "to_add_for_a_free_energy_eV": {"note": "Those two gases can't be in equilibrium together. In H₂, water sets a far lower potential for O, which wasn't calculated."}}], "level_(+1/−1)_from_the_conduction_edge_eV": {"r²SCAN": 0.55, "HSE06": 0.31, "DD-PBE0": -0.07, "HISS": 0.04, "HSE06, relaxed": 0.3}, "that_level_with_the_lower_forms_one_hop_away_eV": {"r²SCAN": 1.22, "HSE06": 1.13, "DD-PBE0": 0.75, "HISS": 0.9, "HSE06, relaxed": 1.11}, "stable_charge_at_the_conduction_edge,_before_any_hop": {"r²SCAN": "+1", "HSE06": "+1", "DD-PBE0": "−1", "HISS": "+1", "HSE06, relaxed": "+1"}, "those_methods_agree_on_it": false, "formation_energy_of_this_site's_vacancy_with_no_H,_before_any_settling_elsewhere,_by_charge_eV": {"+2": {"r²SCAN": 3.07, "HSE06": 3.19, "DD-PBE0": 4.01, "HISS": 4.13, "HSE06, relaxed": 3.21}, "0": {"r²SCAN": 3.22, "HSE06": 3.01, "DD-PBE0": 3.05, "HISS": 3.36, "HSE06, relaxed": 3.03}}, "energy_of_filling_it_from_H₂,_for_each_H,_with_electrons_at_the_conduction_edge_eV": {"from charge 0 to +1": {"r²SCAN": -0.07, "HSE06": 0.19, "DD-PBE0": 0.56, "HISS": 0.42, "HSE06, relaxed": 0.19}, "from charge +2 to +1": {"r²SCAN": 0.08, "HSE06": 0.01, "DD-PBE0": -0.4, "HISS": -0.35, "HSE06, relaxed": 0.01}}, "notes": ["At charge +1, the film doesn't go back once the defect is undone, but in r²SCAN stays 0.06 eV over where it began.", "At charge 0, in r²SCAN, HSE06 and relaxed HSE06, the highest filled level lies over the conduction edge or within 0.6 eV of it, so in a larger cell the band may take its electrons.", "In DD-PBE0, the other charge is the stable one after that hop."], "note_on_the_runs": "A run of rough relaxations has up to four, with the time of all and the steps of the longest.", "run_times": ["rough r²SCAN relaxations of a search, in our DFT code, 66 runs (168 atoms): 67 to 2,746 s each on 4 vCPUs (AMD EPYC, AMD EPYC 9755, Intel Xeon).", "relaxations with a learned potential, and not DFT, 2 runs (168 atoms): 5 to 6 s each on one shared H100.", "rough r²SCAN relaxations of a search, in our DFT code, 9 runs (168 atoms): 42 to 675 s each on 8 vCPUs (AMD EPYC).", "r²SCAN relaxation and single point, in our DFT code, 7 runs (168 atoms): 182 to 1,621 s each on 8 vCPUs (AMD EPYC, AMD EPYC 9755, Intel Xeon).", "single points in HSE06, DD-PBE0, HISS, with the search for lower states, in our DFT code, 3 runs (168 atoms): 46 to 146 s each on one H100.", "HSE06 relaxation and single point, in our DFT code, 3 runs (168 atoms): 26 to 59 s each on one H100.", "single points in HSE06, DD-PBE0, HISS, with the search for lower states, in our DFT code, 2 runs (168 atoms): 38 s each on one H200.", "HSE06 relaxation and single point, in our DFT code, 2 runs (168 atoms): 20 to 26 s each on one H200.", "r²SCAN force constants by finite differences, in our DFT code, 3 runs (168 atoms): 242 to 334 s each on 8 vCPUs (AMD EPYC, AMD EPYC 9755).", "the molecule O₂ in each method, in our DFT code (2 atoms): 231 s on 8 vCPUs (AMD EPYC).", "the molecule H₂ in each method, in our DFT code (2 atoms): 114 s on 8 vCPUs (AMD EPYC).", "single points in r²SCAN, HSE06, DD-PBE0, HISS, with the search for lower states, in our DFT code (168 atoms): 125 s on one H200.", "single points in HSE06, with the search for lower states, in our DFT code (168 atoms): 37 s on one H200."]}